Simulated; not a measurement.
{"series": "Knocking atoms off bare TiN(100), then modified (added H: 16 in the cell, or 22.4 per nm²), along the normal", "what_changes": "the kicked atoms", "about": "These values are gathered from the members' own records, and the series may have further members that aren't given here. A pair of members is compared in the methods that have both. The methods disagree on it if two put it in opposite orders, each by more than any stated margin, and it's otherwise too close to tell if one is within that margin. Signs are counted likewise. A percentage is null where the mean size is within the margin. Agreement between methods doesn't show that they're right.", "quantities": [{"quantity": "the least kick that takes it off, in eV", "methods_and_checks": ["Molecular dynamics in r²SCAN in VASP, on few k-points, with each threshold found to within 3%. Where surfaces are compared, each has one site, chosen for its few bonds to the host, and beside a foreign atom if any is. It needn't be the easiest site. A group's atoms all get the same velocity, and the threshold for a recoil of just one of them could be quite different. A sample was searched again in other functionals. Three thresholds in r²SCAN were checked against electron-beam damage. A threshold's largest part is the energy to free an atom, which was checked by 24 elements' cohesive energies, without zero-point or spin–orbit terms. In r²SCAN those are a mean of 0.36 eV (6%) off, and the differences between elements 0.51 eV (25%), of which 94% have the right sign. The three thresholds meet the marks that were set beforehand, and those differences miss theirs, of 20%. Neither check has a surface of this sort, so it's unchecked."], "members": [{"member": "NH₃ from atom 58, with 1 bond to Ti", "note": "Its own record lists doubts.", "r²SCAN": 1.15}, {"member": "Ti(NH₃) from atom 56, with 6 bonds to H and N", "note": "TiH₂(NH₃) leaves. Its own record lists doubts.", "r²SCAN": 8.68}]}, {"quantity": "the frozen removal energy, in eV", "methods_and_checks": ["In VASP, on few k-points. The energy to take the kicked atoms far away with every atom frozen, theirs and the slab's, as single points on the r²SCAN structure. The slab and the free atoms are each neutral, and each the lowest that a few starting spins led to. The other methods start from r²SCAN's electronic states, and only rVV10 has long-range dispersion. Nothing relaxes, so it's more than a desorption energy. It can't be measured."], "members": [{"member": "NH₃ from atom 58, with 1 bond to Ti", "note": "Its own record lists doubts.", "r²SCAN": 1.15, "r²SCAN+rVV10": 1.32, "PBEsol": 1.27, "RPBE": 0.66}, {"member": "Ti(NH₃) from atom 56, with 6 bonds to H and N", "note": "Its own record lists doubts.", "r²SCAN": 8.47, "r²SCAN+rVV10": 8.92, "PBEsol": 9.8, "RPBE": 7.65}], "agreement": {"margin": 0.1, "all methods": {"on_each_member's_sign": {"agree": 2, "disagree": 0}, "on_each_pair's_order": {"agree": 1, "disagree": 0}}, "r²SCAN+rVV10 against r²SCAN": {"on_each_member's_sign": {"agree": 2, "disagree": 0}, "on_each_pair's_order": {"agree": 1, "disagree": 0}, "mean_difference": 0.31, "mean_absolute_difference_as_percent_of_the_mean_size": 6.4, "mean_absolute_difference_in_changes_between_members_as_percent_of_their_mean_size": 3.8}, "PBEsol against r²SCAN": {"on_each_member's_sign": {"agree": 2, "disagree": 0}, "on_each_pair's_order": {"agree": 1, "disagree": 0}, "mean_difference": 0.725, "mean_absolute_difference_as_percent_of_the_mean_size": 15.1, "mean_absolute_difference_in_changes_between_members_as_percent_of_their_mean_size": 16.5}, "RPBE against r²SCAN": {"on_each_member's_sign": {"agree": 2, "disagree": 0}, "on_each_pair's_order": {"agree": 1, "disagree": 0}, "mean_difference": -0.655, "mean_absolute_difference_as_percent_of_the_mean_size": 13.6, "mean_absolute_difference_in_changes_between_members_as_percent_of_their_mean_size": 4.5}}}]}